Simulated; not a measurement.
{"formula": "FeBON", "space_group": "P4/nmm", "property": "electric field gradients and quadrupole couplings", "method": {"name": "r²SCAN", "program": "dft", "known_error": "In our tests on 74 crystals, none a known magnet or with a U, 83 quadrupole couplings lay typically 10% from the measured ones, but small ones can be far off, and in four salts with nearly degenerate d orbitals Fe's Mössbauer splittings were mostly 1.6 to 3 times too large."}, "notes": ["The gradients are for atoms at rest. Vzz is the tensor's principal value of largest size. A coupling is the size of eQVzz/h, for the isotope's tabulated quadrupole moment Q (Stone, IAEA, INDC(NDS)-0833, 2021).", "The gradients are those of the magnetic state, whose order, uneven filling of the orbitals or slight distortion can give a site a gradient or an asymmetry that the structure's symmetry forbids. Where it makes a site's atoms differ, the largest is given. An NQR line leaves out the hyperfine field of that order, which would split it.", "The remaining notes are on the crystal's structure and ground state.", "A non-collinear magnetic order, of which none was calculated, may be lower.", "r²SCAN can give a metal moments that are too large, or that the real one lacks, and can choose the wrong order."], "caution": "Some of these results are doubtful; see the notes after them.", "structure": {"origin_choice": 2, "cell": {"a": 3.235, "c": 6.351}, "sites": [["Fe", "2a", 0.75, 0.25, 0], ["B", "2c", 0.25, 0.25, 0.4012], ["O", "2b", 0.75, 0.25, 0.5], ["N", "2c", 0.25, 0.25, 0.1709]], "relaxed_in": "r²SCAN", "starting_structure": "a calculated one from the Open Quantum Materials Database"}, "values": {"sites": {"Fe": {"Vzz_1e21_V_per_m2": -6.06, "asymmetry": 0.0}, "B": {"Vzz_1e21_V_per_m2": -1.66, "asymmetry": 0.0, "Vzz_axis": "along c (towards a neighbouring N)", "isotope": "11B", "quadrupole_coupling_size_MHz": 1.63, "highest_NQR_line_MHz": 0.815}, "O": {"Vzz_1e21_V_per_m2": -6.44, "asymmetry": 0.0, "isotope": "17O", "quadrupole_coupling_size_MHz": 3.99, "highest_NQR_line_MHz": 1.2}, "N": {"Vzz_1e21_V_per_m2": -0.13, "asymmetry": 0.0, "isotope": "14N", "quadrupole_coupling_size_MHz": 0.064, "highest_NQR_line_MHz": 0.048}}}, "ground_state": {"method": "r²SCAN", "program": "dft", "energy_above_hull_meV_per_atom": 812, "magnetic_order": "antiferromagnetic"}, "notes_on_the_results": {"notes": ["By Löwdin's projections, B's p orbital along the axis of Vzz holds 0.64 electrons, and the two across it 0.55 each on average. These counts move charge from anions to cations, so they compare only between sites with like neighbours, and to about 0.03 electron. In our tests an imbalance of under 0.2 electron followed the gradient poorly.", "At Fe, O and N, a coarser mesh of k-points may change the gradient by up to a quarter, or by 0.04 × 10²¹ V/m² where it is small."]}, "run_times": {"this_property": ["r²SCAN single point with electric field gradients, 2 runs (8 atoms, spin-polarised): 35 s (2,744 k-points) and 61 s (5,832 k-points) on 16 vCPUs (AMD EPYC).", "r²SCAN single point (8 atoms, 1,280 k-points, spin-polarised): 73 s on 4 vCPUs (AMD EPYC).", "Together these used 30 vCPU-minutes."]}}